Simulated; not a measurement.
{"subject": "Segregation of Cu to the coincidence interface of Mo(001) with TiN(001)", "series": ["Guests at the coincidence interface of Mo(001) with TiN(001), in which the guest changes", "Cu at the interfaces of Mo (bcc), in which the other material or the faces that meet changes"], "method": "Plane-wave PAW r²SCAN, at a cutoff of 510 eV, with no spin–orbit coupling, zero-point energy or entropy. The periodic cell has 146 sites and one guest for every 0.79 nm² of the interface, 8.9 Å from its images. Its size is fixed, and its second interface, whose atoms are held, is 15.0 Å away across the Mo. The learned potential PET-MAD proposed forms at the interface from 28 starts. r²SCAN relaxed 7 of those forms, mostly the likeliest to be lowest. The perfect crystal, in a cell of 128 sites, was searched likewise. The starts had the guest both on sites and in holes, and an atom that it replaces goes to the perfect crystal. The interface has more symmetry than the whole cell, so some of the forms that were relaxed may be near copies. Only the lowest of any that match is listed. A guest beside a vacancy wasn't tried, and a large one may lie lower there. Nor was it tried on the sites of the TiN or inside that, where it may lie lower. Relaxations ran to 0.015 eV/Å, looser than the program's default, on 5 k-points with a Gaussian smearing of 0.25 eV. Each energy is a single point on 33 k-points, at a smearing of 0.15 eV, with a search for lower electronic states, extrapolated to no smearing. In those the program solves a few k-points and interpolates to the rest, which isn't its default, and the search's trials take a coarser mesh. The other cells' meshes are about as dense. The other methods are such single points on r²SCAN's lowest structures, scaled to their own volume of Mo: PBEsol (480 eV, lengths × 0.9932) and RPBE (480 eV, lengths × 1.008). Neighbours are an element's atoms up to 1.25 times as far as its nearest. A segregation energy is a form's energy less that of the guest's lowest form in the perfect crystal, so a negative one means that the interface binds it. Whether the guest would dissolve or precipitate isn't tested.", "known_errors": "In our tests on 6 cases at interfaces, twice the area moved the lowest segregation energy by 0.04 eV on average (8% of the mean size, and at most 0.11 eV), and the change in the work of separation by 0.07 eV on average (8% of the mean size, and at most 0.18 eV). Harder searches on other potentials found a form over 0.05 eV lower, in the bulk or at the interface, in none of 20 random cases, and on the faces in 4 of 20. None of those tests had a compound wire or SiO2. ", "lab_check": "Too few measurements could be compared to pass or fail our segregation energies at interfaces. Against the only one, a loosely measured enthalpy at Al's interface with Al₂O₃, r²SCAN bound the guest too weakly, by 57% of the measured size.", "clean_interface": {"method": "r²SCAN", "surface_cells_of_wire_and_partner": [8, 9], "angle_between_their_shortest_lattice_vectors_deg": 45.0, "wire_strain_percent": 0, "partner_principal_strains_percent": [-0.7, -0.7], "wire_thickness_A": 15.0, "partner_thickness_A": 8.7, "wire_atoms_in_a_full_layer": 8, "wire_atoms_added_at_the_interface": 2, "wires_outer_layers": [{"atoms": 10, "spacing_from_the_partners_first_layer_A": 2.23}], "pairs_across_the_interface": {"Mo-N": {"shortest_A": 2.03, "within_2.7_A": {"pairs_per_nm2": 11.3, "mean_A": 2.19}}, "Mo-Ti": {"shortest_A": 2.56, "within_3.77_A": {"pairs_per_nm2": 46.6, "mean_A": 3.04}}}, "work_of_separation_J_m2": 2.38, "parted_face": "The faces keep the interface's own arrangement or number of atoms, so they aren't both perfect.", "work_of_adhesion_against_a_perfect_face_J_m2": 2.26, "work_of_parting_one_layer_within_the_wire_J_m2": 4.89, "found_by": "learned potentials' searches over translations and the number of the wire's atoms, with the lowest forms relaxed in r²SCAN. The orientation and termination were chosen, and the interface was kept sharp."}, "in_the_perfect_crystal": [{"form": "in place of Mo", "r²SCAN": {"site_without_the_guest": {"neighbours": "14 Mo at a mean 2.91 Å", "Voronoi_volume_A3": 15.6}, "guest_to_neighbours_A": {"Mo": [2.74, 2.75, 2.75, 2.75, 2.75, 2.75, 2.75, 2.75, 3.1, 3.1, 3.1, 3.1, 3.1, 3.1]}, "guest_Voronoi_volume_A3": 15.7, "largest_move_of_the_host_A": 0.05, "guest_Bader_charge_e": -0.35}}], "at_the_interface": [{"form": "in place of Mo, 1.8 Å from the plane", "r²SCAN": {"site_without_the_guest": {"neighbours": "1 Ti at a mean 2.56 Å, 9 Mo at a mean 2.73 Å and 4 N at a mean 3.54 Å", "Voronoi_volume_A3": 15.3}, "guest_to_neighbours_A": {"Ti": [2.55], "Mo": [2.63, 2.63, 2.63, 2.63, 2.77, 2.77, 2.77, 2.78, 2.8], "N": [3.4, 3.4, 3.41, 3.41]}, "guest_Voronoi_volume_A3": 15.1, "largest_move_of_the_host_A": 0.12, "guest_Bader_charge_e": -0.76, "segregation_energy_eV": -2.33}}, {"form": "in place of Mo, 1.6 Å from the plane", "r²SCAN": {"site_without_the_guest": {"neighbours": "1 N at a mean 2.30 Å, 7 Mo at a mean 2.82 Å and 4 Ti at a mean 3.15 Å", "Voronoi_volume_A3": 16.3}, "guest_off_that_site_A": 0.69, "guest_to_neighbours_A": {"Mo": [2.56, 2.56, 2.63, 2.63, 2.67, 2.67, 2.93, 3.03, 3.06], "Ti": [2.81], "N": [3.07, 3.56, 3.57]}, "guest_Voronoi_volume_A3": 15.8, "largest_move_of_the_host_A": 0.3, "guest_Bader_charge_e": -0.56, "segregation_energy_eV": -0.85}}, {"form": "in place of Mo, 0.8 Å from the plane (the tightest site)", "r²SCAN": {"site_without_the_guest": {"neighbours": "1 N at a mean 2.04 Å and 4 Mo at a mean 2.58 Å", "Voronoi_volume_A3": 15.1}, "guest_to_neighbours_A": {"N": [1.91], "Mo": [2.48, 2.57, 2.57, 2.68, 3.07]}, "guest_Voronoi_volume_A3": 14.1, "largest_move_of_the_host_A": 0.21, "guest_Bader_charge_e": -0.48, "segregation_energy_eV": -0.72}}, {"form": "in place of Mo, 1.3 Å from the plane (the roomiest site)", "r²SCAN": {"site_without_the_guest": {"neighbours": "1 N at a mean 2.35 Å, 9 Mo at a mean 3.00 Å and 4 Ti at a mean 3.19 Å", "Voronoi_volume_A3": 17.7}, "guest_to_neighbours_A": {"N": [2.13], "Mo": [2.84, 2.86, 2.86, 2.88, 3.16, 3.19, 3.2, 3.23, 3.46, 3.49, 3.53, 3.55]}, "guest_Voronoi_volume_A3": 17.6, "largest_move_of_the_host_A": 0.06, "guest_Bader_charge_e": -0.04, "segregation_energy_eV": 0.13}}], "lowest_form": {"segregation_energy_eV": {"r²SCAN": -2.33, "PBEsol": -2.23, "RPBE": -2.07}, "agreement": "The methods agree on the sign. In r²SCAN, PBEsol and RPBE the interface binds the guest. They span 0.26 eV, or 11% of the largest."}, "cohesion": {"method": "The cell is parted between its two materials by 13 Å of vacuum, with a dipole correction, and relaxed. The change in the work of separation is the guest's energy on the faces less that in its lowest form at the interface (Rice and Wang's measure), so a positive one strengthens it and a negative one embrittles it. This is ideal brittle parting, with no plasticity, and it matters only as far as the guest gathers there. r²SCAN relaxed 5 of the potential's forms on the faces. Some places that would also draw an added Mo atom out of the perfect crystal aren't counted for an added guest. The two materials stay joined at the cell's second interface.", "lab_check": "This sort missed its lab check, of the sign of a guest's effect on adhesion. With the guest in the lowest form that counted on either face, r²SCAN (in some cases r²SCAN+rVV10) had the right sign in 12 of 13 cases where it lowers a measured adhesion, and in 6 of 11 where it raises one (3 of 11 before we found values on oxides' faces unsound, and stopped counting them). With the guest kept on the wire's face those were 9 of 13 and 9 of 11. Most of the measurements are loose, and a bare face can be far more reactive than a real one.", "with_the_guest_on_the_face_of_the_wire": {"form": "in place of Mo, 0.1 Å beneath the outermost plane of the face of Mo", "r²SCAN": {"site_without_the_guest": {"neighbours": "5 Mo at a mean 2.62 Å"}, "guest_to_neighbours_A": {"Mo": [2.58, 2.59, 2.61, 2.62, 2.69, 3.04]}, "largest_move_of_the_host_A": 0.16, "guest_Bader_charge_e": -0.5, "change_in_work_function_eV": 0.33, "segregation_energy_eV": -1.59}, "change_in_work_of_separation_eV_per_guest": {"r²SCAN": 0.74, "PBEsol": 0.66, "RPBE": 0.55}, "at_this_coverage": {"r²SCAN": {"J_m2": 0.15, "percent_of_the_clean_work": 6.3}}, "agreement": "The methods agree on the sign. In r²SCAN, PBEsol and RPBE it raises the work of separation of the interface. They span 0.19 eV, or 26% of the largest."}, "with_the_guest_on_the_face_of_the_other_material": {"form": "added, 2.1 Å beyond the outermost plane of the face of TiN", "r²SCAN": {"guest_to_neighbours_A": {"Ti": [2.63, 2.68], "N": [2.71, 2.71]}, "largest_move_of_the_host_A": 0.11, "guest_Bader_charge_e": -0.38, "change_in_work_function_eV": 0.82, "segregation_energy_eV": 1.08}, "change_in_work_of_separation_eV_per_guest": {"r²SCAN": 3.41, "PBEsol": 3.46, "RPBE": 2.86}, "at_this_coverage": {"r²SCAN": {"J_m2": 0.69, "percent_of_the_clean_work": 28.9}}, "agreement": "The methods agree on the sign. In r²SCAN, PBEsol and RPBE it raises the work of this parting, which isn't the easiest. They span 0.60 eV, or 17% of the largest."}}, "structure": {"about": "The lowest form at the interface, relaxed in r²SCAN, in Å, from the guest outwards. The interface is normal to z.", "cell": [[6.301, 6.301, 0.0], [-6.301, 6.301, 0.0], [-0.391, -0.391, 23.641]], "atoms": "Cu 0.00 0.00 0.00; Ti 0.00 0.00 2.55; Mo -1.64 -1.64 -1.24; Mo -1.64 1.64 -1.24; Mo 1.64 -1.64 -1.24; Mo 1.64 1.64 -1.25; Mo 2.72 0.00 0.52; Mo 0.00 2.72 0.52; Mo 0.01 -2.73 0.52; Mo -2.73 0.00 0.52; Mo 0.00 0.00 -2.80; N -2.11 0.00 2.66; N 0.00 -2.12 2.66; N 0.00 2.12 2.68; N 2.12 0.00 2.68; Ti -2.05 -2.05 2.85; Ti -2.05 2.05 2.86; Ti 2.05 2.05 2.87; Ti 2.05 -2.05 2.86; Mo -3.11 0.00 -2.84; Mo 0.00 3.11 -2.84; Mo 0.00 -3.11 -2.84; Mo 3.11 0.00 -2.84; Mo 2.24 -4.06 0.86; Mo -2.23 4.07 0.86; Mo -4.07 -2.24 0.86; Mo -2.24 -4.07 0.86; N 0.00 0.00 4.86; Mo 1.57 1.57 -4.42; Mo -1.57 1.58 -4.42; Mo 1.58 -1.58 -4.42; Mo -1.57 -1.57 -4.42; Ti 0.00 4.25 2.84; Ti 4.25 0.00 2.84; Ti -4.25 0.00 2.84; Ti 0.00 -4.25 2.84; Mo -1.45 4.85 -1.38; Mo -4.85 1.45 -1.38; Mo 1.45 4.85 -1.38; Mo 4.85 1.45 -1.38; Mo 3.15 3.15 -2.81; Mo -3.15 3.15 -2.82; Ti -2.08 0.00 4.89; Ti 0.00 -2.08 4.89; Ti 0.00 2.08 4.92; Ti 2.08 0.00 4.92; N -2.10 -4.20 2.88; N -4.20 -2.10 2.88; N -4.20 2.10 2.89; N -2.10 4.20 2.90; N -2.10 -2.10 4.90; N -2.10 2.10 4.93; N 2.11 -2.10 4.93; N 2.10 2.10 4.93; Mo 0.00 0.00 -5.97; Mo -6.30 0.00 0.43; N -4.19 0.00 4.93; N 0.00 -4.19 4.93; N 4.19 0.00 4.95; N 0.00 4.19 4.95; Mo 4.71 -1.59 -4.43; Mo 1.58 4.71 -4.45; Mo 4.72 1.58 -4.45; Mo -4.72 1.59 -4.45; Mo 3.14 0.00 -5.98; Mo 0.00 3.14 -5.98; Mo -3.14 0.00 -5.99; Mo 0.00 -3.14 -5.99; Ti -2.10 -4.20 4.91; Ti -4.20 -2.10 4.91; Ti -4.20 2.10 4.93; Ti -2.09 4.20 4.93; N -6.30 0.00 2.75; Mo 0.00 6.30 -2.93; Ti -0.01 -0.01 7.05; N -2.10 0.01 7.04; N 0.01 -2.10 7.04; N 0.00 2.10 7.04; N 2.10 0.00 7.04; Mo -3.15 3.15 -5.98; Mo 3.15 3.15 -5.98; Ti -2.11 -2.11 7.05; Ti 2.12 2.12 7.04; Ti 2.13 -2.10 7.06; Ti -2.10 2.13 7.06; Mo 1.57 1.57 -7.59; Mo -1.58 1.57 -7.60; Mo 1.57 -1.58 -7.60; Mo -1.57 -1.57 -7.62; Ti -6.30 0.00 4.99; Ti -4.18 -0.02 7.06; Ti -0.02 -4.18 7.06; Ti -0.01 4.20 7.11; Ti 4.20 -0.02 7.11; N -4.20 2.10 7.05; N -2.10 -4.21 7.07; N -4.21 -2.10 7.07; N -2.10 4.21 7.09; Mo 6.30 0.00 -6.01; Mo -1.58 4.72 -7.55; Mo 1.58 4.72 -7.60; Mo 4.73 1.58 -7.60; Mo -4.72 1.58 -7.60; Mo -0.01 -0.01 -9.15; N -0.01 -0.01 9.22; Ti 0.05 2.04 9.12; Ti 2.04 0.05 9.12; Ti -2.09 0.02 9.13; Ti 0.02 -2.09 9.13; N -6.30 0.00 7.05; N -2.09 -2.09 9.02; Mo 0.01 3.14 -9.13; Mo 3.14 0.01 -9.13; Mo -3.14 0.00 -9.15; Mo 0.00 -3.14 -9.16; N 2.13 2.13 9.20; N -2.12 2.12 9.22; N 2.12 -2.12 9.22; N -4.16 -0.01 9.22; N -0.01 -4.16 9.22; Mo -3.16 3.14 -9.14; Mo 3.16 3.16 -9.15; N -0.03 4.19 9.33; N 4.19 -0.03 9.33; Ti -4.24 2.06 9.12; Ti -2.09 4.21 9.22; Ti -4.25 -2.09 9.22; Ti -2.09 -4.25 9.22; Mo 1.57 1.57 -10.77; Mo -1.57 1.56 -10.78; Mo 1.56 -1.57 -10.78; Ti -6.23 0.07 9.09; Mo -1.58 -1.58 -10.83; Mo 0.01 6.31 -9.14; Mo -0.33 -0.33 11.37; Mo -1.58 4.72 -10.59; Mo -0.49 2.99 11.42; Mo 2.99 -0.50 11.42; Mo 4.73 1.60 -10.74; Mo 1.60 4.73 -10.74; Mo -4.72 1.58 -10.78; Mo -3.65 -0.35 11.37; Mo -0.35 -3.65 11.37; Mo 2.66 2.66 11.36; Mo -3.38 2.92 11.37; Mo -0.57 5.73 11.45"}, "run_times": ["relaxations with the learned potential PET-MAD, which propose the guest's sites, 3 runs (128 to 146 atoms): 78 to 387 s each on 16 vCPUs (AMD EPYC, Intel Xeon).", "r²SCAN relaxation, 13 runs (128 to 146 atoms): 151 to 1,192 s each on 8 vCPUs (AMD EPYC, Intel Xeon).", "r²SCAN single point, with a search for lower electronic states, in the DFT code, 6 runs (128 to 147 atoms): 35 to 83 s each on one H200.", "r²SCAN single point, with a search for lower electronic states, in the DFT code, 8 runs (128 to 146 atoms): 648 to 1,282 s each on 16 vCPUs (AMD EPYC, Intel Xeon).", "PBEsol stresses of the perfect crystal, for its lattice, in the DFT code (1 atoms): 5 s on 16 vCPUs (AMD EPYC).", "PBEsol single point, with a search for lower electronic states, in the DFT code, 2 runs (128 atoms): 269 to 279 s each on 16 vCPUs (AMD EPYC).", "RPBE stresses of the perfect crystal, for its lattice, in the DFT code (1 atoms): 4 s on 16 vCPUs (AMD EPYC).", "RPBE single point, with a search for lower electronic states, in the DFT code, 2 runs (128 atoms): 164 to 372 s each on 16 vCPUs (AMD EPYC).", "PBEsol single point, with a search for lower electronic states, in the DFT code, 4 runs (146 to 147 atoms): 25 to 38 s each on one H200.", "PBEsol single point, with a search for lower electronic states, in the DFT code, 2 runs (146 atoms): 28 to 34 s each on one H100.", "RPBE single point, with a search for lower electronic states, in the DFT code, 6 runs (146 to 147 atoms): 24 to 46 s each on one H200.", "r²SCAN relaxation, 7 runs (146 to 147 atoms): 18 to 26 s each on one H200."]}